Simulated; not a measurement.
{"formula": "EuHo2S4", "space_group": "Pnma", "property": "relaxed structure and formation energy", "method": {"name": "r²SCAN", "program": "our DFT code", "known_error": "On compounds of trivalent lanthanides with 4f in the core in our tests, it missed measured volumes by 1.5% and five formation enthalpies by 0.1 eV per atom on average. Its competing phases and elements may have used any of our builds. Put on one zero, their energies agreed within 0.13 meV per atom in nine of ten, but about one magnetic run in fifty ended in another state."}, "notes": ["A learned potential took the relaxation's first steps, and DFT finished it. No distortion of lower symmetry was looked for, except any that an order of spins or orbitals brings, so the crystal may be unstable against one.", "The hull is built from a list of measured and predicted phases of these elements, in the same method. Most of those were relaxed by a learned potential and then loosely by DFT, which in a few left the potential's cell as it was.", "A label such as Ho1 counts that element's sites, in the structure's order.", "Ho is calculated as trivalent, with its 4f electrons held in the core, so their moment and levels are left out. Its PAW file is pslibrary's, regenerated with an added f projector that was set by agreement with VASP.", "r²SCAN can choose the wrong magnetic order, or give one to a crystal that really has none."], "caution": "Some of these results are doubtful; see the notes after them.", "values": {"formation_energy_eV_per_atom": -2.454, "energy_above_hull_meV_per_atom": 0, "band_gap_eV": 0.18, "gap_is_direct": true, "least_direct_gap_eV": 0.18, "density_g_per_cm3": 6.09, "volume_Å3_per_atom": 23.74, "magnetic_order_without_the_4f_moments_of_Ho": "antiferromagnetic", "kind_of_order_is_decided_in_this_method": false, "net_moment_without_the_4f_moments_of_Ho_μB_per_formula_unit": 0.0, "dimensions_of_bonding": 3, "is_polar": false, "nearest_neighbours_Å": {"Ho–S": 2.66, "Eu–S": 3.04}, "neighbours": {"Eu": "8 S at 3.04 to 3.27 Å", "Ho1 and Ho2": "6 S at 2.66 to 2.75 Å [HoS₆ octahedron, angles 83 to 107°]", "S1, S2 and S3": "3 Ho at 2.70 to 2.75 Å and 2 Eu at 3.04 to 3.06 Å", "S4": "3 Ho (2 at 2.66 and 1 at 2.69 Å) and 2 Eu at 3.25 and 3.27 Å"}, "shortest_distances_of_other_pairs_Å": {"Eu–Ho": 3.84, "Eu–Eu": 3.95, "Ho–Ho": 3.95}, "lowest_mixture_of_other_formulas": [{"formula": "Ho2S3", "space_group": "Ia-3", "share_of_atoms": 0.714, "formation_energy_eV_per_atom": -2.411, "structure_is_by_analogy": true}, {"formula": "EuS", "space_group": "Fm-3m", "share_of_atoms": 0.286, "formation_energy_eV_per_atom": -2.456, "structure_is_from": "the Materials Project"}], "energy_above_that_mixture_meV_per_atom": -30}, "structure": {"cell": {"a": 11.872, "b": 3.946, "c": 14.192}, "sites": [["Eu", "4c", 0.2425, 0.25, 0.1622], ["Ho", "4c", 0.0673, 0.25, 0.3893], ["Ho", "4c", 0.0821, 0.25, 0.8999], ["S", "4c", 0.0877, 0.25, 0.5789], ["S", "4c", 0.2929, 0.25, 0.823], ["S", "4c", 0.3686, 0.25, 0.5287], ["S", "4c", 0.4764, 0.25, 0.2843]], "relaxed_in": "r²SCAN", "before_relaxation": {"source": "a calculated one from the Materials Project", "space_group": "Pnma", "cell": {"a": 11.894, "b": 3.958, "c": 14.213}, "sites": [["Eu", "4c", 0.2419, 0.25, 0.1624], ["Ho", "4c", 0.0672, 0.25, 0.3897], ["Ho", "4c", 0.0815, 0.25, 0.9001], ["S", "4c", 0.0884, 0.25, 0.5794], ["S", "4c", 0.293, 0.25, 0.8233], ["S", "4c", 0.3681, 0.25, 0.5291], ["S", "4c", 0.4769, 0.25, 0.2842]]}}, "notes_on_the_results": {"notes": ["Through its 8 S, Eu shares faces with 2 Eu and 2 Ho, edges with 5 Ho, and corners with 2 Eu and 8 Ho. Through its 6 S, Ho1 shares faces with 2 Eu, edges with 4 Ho, and corners with 6 Eu and 4 Ho (Ho–S–Ho 115 to 132°). Through its 6 S, Ho2 shares edges with 5 Eu and 4 Ho, and corners with 2 Eu and 4 Ho (Ho–S–Ho 115 to 132°).", "The formation energy is relative to distorted bcc Eu (antiferromagnetic in r²SCAN), hcp Ho (taken without spin, though weak 5d moments would lower that metal by about 20 meV per atom in r²SCAN with 4f frozen) and orthorhombic S₈.", "Learned potentials relaxed some other structures of this formula and put them higher, and DFT didn't calculate them. The nearest is in space group I-42d, and is estimated to lie about 65 meV per atom higher.", "The relaxed crystal is itself among the listed phases, one from the Materials Project, and the Materials Project or the COD lists a sample in its space group.", "Holding 4f in the core leaves false steps in formation energy from one lanthanide to the next. The energy above the hull mostly cancels these steps. r²SCAN can make the volume of a compound of divalent Eu 5% too small. A frozen 4f shell overstates the lanthanides' contraction. In our r²SCAN tests against measured cells, insulators' volumes were typically 2% too large with Pr or Nd and 1 to 2% too small with Dy to Tm, against 0.5% too large with Y, La or Lu.", "The magnetic order is undecided, since the lowest states are too close to rank with confidence.", "The band gap is direct, at Γ. r²SCAN puts europium's filled 4f states too high, so the real gap may be much wider than r²SCAN's."]}, "run_times": {"relaxation_and_ground_state": ["The learned potential PET-OMat, first guess at the structure, which DFT may not use (28 atoms): 11 s on 4 vCPUs (AMD EPYC).", "Our DFT code, r²SCAN single point (28 atoms, 20 k-points, spin-polarised): 45 s on 4 vCPUs (AMD EPYC).", "Our DFT code, r²SCAN single point, 16 runs (spin-polarised): from 16 s (28 atoms, 32 k-points, light settings) to 48 s (56 atoms, 16 k-points, light settings) on 16 vCPUs (AMD EPYC), summing to 8.8 min.", "Our DFT code, r²SCAN relaxation (28 atoms, 32 k-points, spin-polarised, 6 steps): 32 s on 16 vCPUs (AMD EPYC).", "Our DFT code, r²SCAN single point with band energies, 2 runs (28 atoms, 56 k-points, spin-polarised): 42 s (bands at 4 k-points) and 2.1 min (bands at 74 k-points) on 16 vCPUs (AMD EPYC).", "Together these used 3.3 vCPU-hours."]}}